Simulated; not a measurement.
{"formula": "V3Co3Ga2", "space_group": "R3m", "property": "Bader charges", "method": {"name": "r²SCAN, with Bader's analysis of the density", "program": "our DFT code", "known_error": "In our tests on over 100 crystals, our DFT code's and VASP's mean charges of an element differed by 0.01 e in the median, and by about 0.3 e at most, in perchlorates, where our DFT code's match a calculation with all the electrons."}, "notes": ["Sites are numbered by element in the order of the structure's list, and are given only where an element's atoms differ by 0.05 e or more.", "A Bader charge is not an oxidation state: in a salt it's usually smaller, and in an alloy it also counts how the atoms share the space.", "Our own script averages the atoms' charges, and gives any maximum of the density on a bond between two like atoms of a non-metal or metalloid to those atoms.", "Electrons between the atoms, as in an electride, count as an atom's unless the density has a maximum there.", "The remaining notes are on the crystal's structure and ground state.", "r²SCAN puts the magnetic metals Cr, Fe and Co too low in energy beside many of their compounds, so one that has been made can seem unstable, most of all where that element is among its competing phases.", "r²SCAN can give a metal moments that are too large, or that the real one lacks, and can choose the wrong order.", "r²SCAN's large moments on V made several metals' volumes over 5% too large in our tests."], "structure": {"cell": {"a": 4.107, "c": 20.147}, "sites": [["V", "3a", 0, 0, 0], ["V", "3a", 0, 0, 0.1262], ["V", "3a", 0, 0, 0.5035], ["Co", "3a", 0, 0, 0.3772], ["Co", "3a", 0, 0, 0.6245], ["Co", "3a", 0, 0, 0.8711], ["Ga", "3a", 0, 0, 0.2538], ["Ga", "3a", 0, 0, 0.7453]], "relaxed_in": "r²SCAN", "starting_structure": "a calculated one from the Alexandria database"}, "values": {"mean_charges_e": {"V": 0.77, "Co": -0.65, "Ga": -0.19}, "charges_of_unlike_sites_e": {"V1": 0.93, "V2": 0.64, "V3": 0.75, "Co1": -0.74, "Co2": -0.51, "Co3": -0.7, "Ga1": -0.13, "Ga2": -0.25}, "mean_basin_volumes_Å3": {"V": 10.5, "Co": 13.3, "Ga": 13.3}}, "ground_state": {"method": "r²SCAN", "program": "our DFT code", "energy_above_hull_meV_per_atom": 67, "magnetic_order": "antiferromagnetic"}, "run_times": {"this_property": ["Our DFT code, r²SCAN single point with Bader charges (16 atoms, 432 k-points, spin-polarised): 57 s on 16 vCPUs (AMD EPYC)."]}}